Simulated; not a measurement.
{"formula": "La2IrAuC", "space_group": "P4/mmm", "property": "electric field gradients and quadrupole couplings", "method": {"name": "r²SCAN", "program": "dft", "known_error": "These runs use's own PAW data, which differ from the ground state's."}, "notes": ["The gradients are for atoms at rest. Vzz is the tensor's principal value of largest size. A coupling is the size of eQVzz/h, for the isotope's tabulated quadrupole moment Q (Stone, IAEA, INDC(NDS)-0833, 2021).", "Spin–orbit coupling is left out, which can move the gradients at and beside Ir and Au. In our tests it moved some heavy elements' by next to nothing, and Bi's in Bi₂Se₃ by over half."], "caution": "Some of these results are doubtful; see the notes after them.", "structure": {"cell": {"a": 5.382, "c": 3.853}, "sites": [["La", "2e", 0, 0.5, 0.5], ["Ir", "1a", 0, 0, 0], ["Au", "1c", 0.5, 0.5, 0], ["C", "1b", 0, 0, 0.5]], "relaxed_in": "r²SCAN", "starting_structure": "a calculated one from the Alexandria database"}, "values": {"sites": {"La": {"Vzz_1e21_V_per_m2": -26.3, "asymmetry": 0.28, "isotope": "139La", "quadrupole_coupling_size_MHz": 131, "highest_NQR_line_MHz": 27.8}, "Ir": {"Vzz_1e21_V_per_m2": -73.5, "asymmetry": 0.0, "isotope": "191Ir", "quadrupole_coupling_size_MHz": 1451, "highest_NQR_line_MHz": 726}, "Au": {"Vzz_1e21_V_per_m2": -7.07, "asymmetry": 0.0, "Vzz_axis": "along c", "isotope": "197Au", "quadrupole_coupling_size_MHz": 93.5, "highest_NQR_line_MHz": 46.8}, "C": {"Vzz_1e21_V_per_m2": -3.66, "asymmetry": 0.0}}}, "ground_state": {"method": "r²SCAN", "program": "dft", "energy_above_hull_meV_per_atom": 0, "magnetic_order": "none"}, "notes_on_the_results": {"notes": ["By Löwdin's projections in the DFT code, Au's d orbitals hold 9.65 electrons, and dxy + dx²−y² − (dxz + dyz)/2 − dz² is +0.02, with z along the axis of Vzz. These counts move charge from anions to cations, so they compare only between sites with like neighbours, and to about 0.03 electron. A positive imbalance makes Vzz more positive, but uneven p orbitals, which aren't counted, often outweigh it.", "The gradient at Au is less sure than the known error says. Those of linear gold(I) were 11 to 38% too small, and those of square-planar gold(III) up to 1.9 mm/s off, most of all where the measured one is near zero.", "The gradient at Ir is less sure than the known error says.", "At La, Ir and C, a coarser mesh of k-points may change the gradient by up to a quarter, or by 0.04 × 10²¹ V/m² where it is small."]}, "run_times": {"this_property": ["r²SCAN single point with electric field gradients (5 atoms, 3,388 k-points): 53 s on 4 vCPUs (Intel Xeon).", "r²SCAN single point with electric field gradients on a coarser k-mesh as a check (5 atoms, 1,584 k-points): 47 s on 4 vCPUs (Intel Xeon).", "r²SCAN single point (5 atoms, 784 k-points): 15 s on 4 vCPUs (AMD EPYC).", "Together these used 7.7 vCPU-minutes."]}}